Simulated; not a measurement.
{"formula": "RbAuI3", "space_group": "C2/m", "property": "relaxed structure and ground state", "method": {"name": "r²SCAN+D4", "program": "dft", "in_general": "The crystal is relaxed with density functional theory in a plane-wave PAW code, using r²SCAN+D4, with spin. That is r²SCAN, a meta-GGA functional, with the D4 correction for dispersion forces. DFT starts from a learned potential's guess (PET-MAD or PET-OMat) where that lies near the starting structure, and from the starting structure too where the guess goes far. A few collinear magnetic orders are tried wherever a moment survives, and the relaxation keeps the starting symmetry unless such an order lowers it. All this is at 0 K, for perfectly ordered crystals, without zero-point energy, spin–orbit coupling or a Hubbard U. D4 adds an attraction between pairs of atoms, whose strength goes by their elements, their numbers of neighbours and their estimated charges, and a term for triples. For many elements the pairs' strength can change abruptly with the number of neighbours, which put steps of up to 40 meV per atom in the energies of their measured crystals as we scaled the cells. Such steps turned up with Be, Na, Mg, K, Ca, Cr, Mn, Fe, Co, Ni, Rb, Sr, Tc, Ru, Pd, In, Sn, Cs, Ba, Eu, Re, Os, Tl and Pb, though seldom with some of them. Smaller ones, of up to about 7 meV per atom, also turned up with some of the other elements, most often Mo and W.", "caveats": ["Spin–orbit coupling, which is left out, may narrow this gap. In our tests on 207 iodides, pooled over methods from PBE and r²SCAN to hybrids and G₀W₀, it took 0.2 eV off the gap in the median, and up to 0.5."]}, "notes": ["The dispersion term of r²SCAN+D4 can change abruptly with an atom's number of neighbours. As we scaled measured crystals' cells, this put steps of up to 11 meV per atom in the energies of some with Rb. We didn't check this crystal or its elements' references for such a step. One could make its cell and energy wrong."], "structure": {"cell": {"a": 13.421, "b": 7.948, "c": 8.703, "beta": 118.43}, "sites": [["Rb", "4i", 0.2241, 0, 0.7218], ["Au", "2a", 0, 0, 0], ["Au", "2d", 0, 0.5, 0.5], ["I", "4i", 0.2201, 0, 0.1428], ["I", "8j", 0.0383, 0.2633, 0.3151]], "relaxed_in": "r²SCAN+D4", "starting_structure": "a measured one from the Crystallography Open Database", "before_relaxation": {"space_group": "C2/m", "cell": {"a": 13.594, "b": 7.932, "c": 8.725, "beta": 119.74}, "sites": [["Rb", "4i", 0.2328, 0, 0.7357], ["Au", "2a", 0, 0, 0], ["Au", "2d", 0, 0.5, 0.5], ["I", "4i", 0.2172, 0, 0.1493], ["I", "8j", 0.0357, 0.2656, 0.3177]]}}, "values": {"volume_Å3_per_atom": 40.82, "density_g_per_cm3": 5.4, "formation_energy_eV_per_atom": -0.765, "band_gap_eV": 0.72, "least_direct_gap_eV": 0.79, "magnetic_order": "none"}, "measured": ["Measured at 295 K: a = 13.594 Å, b = 7.932 Å, c = 8.725 Å and β = 119.74° (Matsushita et al., Acta Crystallographica E, 2005; COD 2206809). The relaxed volume is 0.1% smaller. In the measured cell, the relaxed fractional coordinates put every atom within 0.12 Å of its measured place."], "notes_on_the_results": {"notes": ["Relaxed RbAuI₃: space group C2/m, 10 atoms in the primitive cell, 40.82 Å³ per atom, 5.40 g/cm³", "Neighbours: Rb has 9 I at 3.69 to 4.11 Å. Au1 has 6 I (2 at 2.60 and 4 at 3.29 Å, the nearest two 180° apart). Au2 has 6 I (4 at 2.68 and 2 at 3.56 Å) [AuI₄ square]. I1 has 2 Au at 2.60 and 3.56 Å and 3 Rb (1 at 3.69 and 2 at 4.11 Å). I2 has 2 Au at 2.68 and 3.29 Å (162° apart) and 3 Rb (1 at 3.84, 1 at 3.85 and 1 at 3.97 Å).", "Formation energy: −0.765 eV per atom, from bcc Rb (space group Im-3m), fcc Au (space group Fm-3m) and solid I₂ (space group Cmce).", "Magnetism: no moments survive from a start with parallel spins.", "Band gap (r²SCAN+D4): 0.72 eV, indirect, from a point near k = (0.73, 0, −0.48) to a point near k = (0, 0.52, 0). The least direct gap is 0.79 eV, at a point near k = (0, 0.49, 0). Spin–orbit coupling, which is left out, may narrow this gap. In our tests on 207 iodides, pooled over methods from PBE and r²SCAN to hybrids and G₀W₀, it took 0.2 eV off the gap in the median, and up to 0.5. Here k is in the reciprocal axes of the conventional cell."]}, "run_times": {"this_calculation": ["r²SCAN+D4 single point, 2 runs (10 atoms): 23 s (24 k-points, spin-polarised) and 25 s (128 k-points) on 4 vCPUs (Intel Xeon).", "r²SCAN+D4 relaxation, 2 runs (10 atoms): 17 s (48 k-points, 7 steps) and 35 s (96 k-points, 5 steps) on 16 vCPUs.", "r²SCAN+D4 single point with band energies, 2 runs (10 atoms, 60 k-points): 12 s (bands at 86 k-points) and 12 s (bands at 35 k-points) on 16 vCPUs.", "r²SCAN+D4 single point with band energies, 2 runs (10 atoms, 60 k-points, bands at 17 k-points): 19 to 20 s each on 4 vCPUs (Intel Xeon).", "Together these used 26 vCPU-minutes."]}}